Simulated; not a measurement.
{"property": "binding of a point defect to a dislocation", "host": "GaN", "host_structure": "wurtzite", "dislocation": "threading edge (a-type) dislocation", "burgers_vector": "1/3⟨11-20⟩, 3.18 Å long", "line": "[0001]", "glide_plane": "{1-100}", "form": "5/7 ring (rings as seen along the line)", "defect": "interstitial Na", "series": ["Interstitials at the threading edge (a-type) dislocation (5/7 ring) in GaN, by defect", "Interstitial Na at the dislocations of GaN, by dislocation"], "definition": "The defect's energy in the perfect crystal less that at its best place found at the core, each over the same cell without it, so that a positive value means attraction. The defect is defined by the atoms added and removed, and may take any shape. The main value has the Fermi level 51% of the way up each method's own gap, which is about as near to the middle as the clean cores stay neutral in HSE06, and on each side the charge that HSE06 makes stable there, among those found. The cores' own bands keep their filling.", "cell": "A periodic cell of 680 atoms, 10.4 Å long along the line, has two straight dislocations of opposite sign. Each lies 17 Å from the nearest other, and the cell was strained to cancel its mean stress, except along the line. One dislocation takes the defect.", "method": "Plane-wave PAW DFT in our DFT code, at 0 K, with no vibrations or spin–orbit coupling. Every run has a cutoff of 330 eV (the middle of its fade, and below the program's default for many elements) and Gaussian smearing of 0.01 eV. r²SCAN relaxed the structures, at its own lattice. The values in HSE06 and a dielectric-dependent r²SCAN hybrid (18.4% exact exchange, which is 1/ε∞ in r²SCAN) are single points on those. Each supercell's energy follows our DFT code's search for lower electronic states, magnetic ones included. The reference is a perfect supercell of 672 atoms with the same length along the line. Forces are under 0.02 eV/Å, at the k-point (¼, ¼, ¼). Charged cells have Kumagai and Oba's correction, with r²SCAN's static permittivity (a mean of 9.9), and the two cells are aligned by the potential at the atoms farthest from the cores. A charge counts only where our own test finds its carriers bound to the defect, and not spread through the cell or along a core. A carrier that only a hybrid's own relaxation would trap is missed.", "search": "At the core the learned potential PET-MAD made 96 relaxations, from unlike hollows and other places and from random leaps. At each charge of the main search another learned potential relaxed 76 starts. In 136 more in all, the interstitial had changed places with a near atom. DFT relaxed 11 structures: the lowest of those, and at other charges its own lowest and some with a bond opened. The perfect crystal was searched likewise, with 2 in DFT.", "known_errors": "This kind of calculation missed its small check against measurements. In Si, r²SCAN binds neutral O 44% and neutral B 90% more strongly than measured, and neutral Au 53% more weakly, though measurements average over sites. A weaker check of sites, mostly against images of nitride alloys, passed with 9 of 10: in eight cases in GaN, AlN and diamond (four from one experiment) r²SCAN puts the solute on the observed side of the core, as its size alone would, and in GaN it picks the dislocation that gathers more Al, but not the one that gathers more Mg. Binding energies in other hosts, and the charge levels, are unchecked. In 15 repeats, a cell with 1.8 times the atoms changed r²SCAN's binding by 0.025 eV (3%) on average, and by up to 0.08 eV (20%) for a charged dopant in GaAs. In 5, a longer line changed it by 0.016 eV (1%) on average. In 29 random cases, two searches from different seeds, one twice as wide and neither with exchanges of atoms, gave main values within 0.05 eV in 25. For a vacancy and an interstitial in SiC they differed by 0.6 and 0.7 eV (19 and 66%). In 6 cases the energy at some charge differed by over 0.1 eV, so the other charges and the levels are less sure. On 67 bindings in 14 semiconductors, r²SCAN in VASP differed by 0.024 eV (2%) on average, and at most by 0.18 eV (43%), for Cu in InP. That leaves out five in which VASP ended in another spin state, and those in which it gave no value. In 58 tests of r²SCAN, PBEsol and RPBE on small cells, these settings gave forces within 0.5% of those at 600 eV with the default cores.", "charge": {"at_the_core": 1, "in_the_perfect_crystal": 1}, "binding_energy_eV": {"r²SCAN": 3.33, "HSE06": 3.27, "dielectric-dependent r²SCAN hybrid": 3.44}, "agreement": "All find attraction. They span 0.17 eV, or 5% of their mean size.", "by_charge": {"+3": {"r²SCAN at the core": "changes the other dislocation's bonds, probably by passing carriers to it", "r²SCAN in the perfect crystal": "not calculated"}, "+1": {"r²SCAN at the core": "4 N + 3 Ga at 2.24–2.69 Å, 0.0 μB", "r²SCAN in the perfect crystal": "6 N + 6 Ga at 2.13–2.57 Å, 0.0 μB", "binding_eV": {"r²SCAN": 3.33, "HSE06": 3.27}}, "0": {"r²SCAN at the core": "4 N + 3 Ga at 2.23–2.70 Å, 1.0 μB", "r²SCAN in the perfect crystal": "leaves electrons in a band"}, "−1": {"r²SCAN at the core": "4 N + 3 Ga at 2.21–2.69 Å, 0.0 μB", "r²SCAN in the perfect crystal": "not calculated"}, "−3": {"r²SCAN at the core": "leaves electrons in a band", "r²SCAN in the perfect crystal": "not calculated"}}, "charge_levels": {"about": "Transitions between the charges that count, in eV above the perfect crystal's valence edge, so with no shallow, hydrogen-like ones. HSE06 has only the charges that r²SCAN makes stable in or near its gap, at the core or in the crystal. The core's are given only within the window in which the clean core stays neutral, as judged by the clean array's bands and by opening a bond to trap two carriers, with like trials of one.", "r²SCAN": {"crystal's_gap": 2.37, "in_the_perfect_crystal": "none found", "window": [1.14, 1.99], "at_the_core": {"+1/0": 1.28, "0/−1": 1.83}, "binding_eV_with_the_Fermi_level_at_the_window's_ends": [3.33, 4.2]}, "HSE06": {"crystal's_gap": 3.21, "in_the_perfect_crystal": "none found", "window": [1.6, 2.8], "at_the_core": {"+1/0": 1.89, "0/−1": 2.36}, "binding_eV_with_the_Fermi_level_at_the_window's_ends": [3.27, 4.62]}}, "by_place": {"about": "r²SCAN's binding at each unlike place that it relaxed, with the charge +1 there and in the perfect crystal.", "columns": ["x from the core's middle (Å)", "y", "the clean site's volume (% over the crystal's)", "nearest atoms", "binding (eV)"], "rows": [[0.0, 1.3, 4.6, "4 N + 3 Ga at 2.24–2.69 Å", 3.33], [0.0, 1.6, 5.9, "7 N + 6 Ga at 2.37–2.95 Å", 2.63], [0.1, 1.9, 6.5, "5 N + 7 Ga at 2.28–2.83 Å", 2.49]]}, "structures_in_r²SCAN": {"about": "Of the main states. Atoms are given in Å from the guest, with z along the line, and at the core y normal to {1-100}. The crystal's nearest neighbours are 1.95 Å apart. An interstitial's clean site is the six nearest atoms of the clean cell. A Löwdin charge depends on its basis, and suits only a comparison of the two places.", "clean_core": {"period_ang": 5.18, "in_5.18_ang_of_line": {"rings_of_3_4_5_or_7_atoms": {"4": 1, "5": 2, "7": 2}, "atoms_without_their_four_usual_neighbours": {"Ga bonded to 1 Ga and 3 N": 2, "N bonded to 3 Ga and 1 N": 2}}, "shortest_and_longest_bonds_ang": {"Ga–N": [1.87, 2.1], "Ga–Ga": [2.23, 2.23], "N–N": [1.57, 1.57]}, "least_and_greatest_bond_angle_deg": [81, 135]}, "at_the_core": {"ang_from_the_core's_middle": 1.3, "side": "away from the extra half-plane (stretched)", "clean_site's_Voronoi_volume_percent_over_the_crystal's": 4.6, "electron's_potential_energy_at_the_clean_site_over_the_far_atoms'_eV": -0.49, "nearest_atoms": "4 N + 3 Ga at 2.24–2.69 Å", "host_atoms_that_moved_over_0.3_bonds": 2, "Lowdin_charge_e": 0.84, "moment_added_to_the_cell_muB": 0.0, "charge_correction_eV": 0.05, "atoms": ["Na 0.00 0.00 0.00", "N 1.43 -1.42 -0.97", "N -1.41 -1.45 -0.97", "Ga 0.02 2.57 -0.29", "Ga -2.58 -0.15 -0.31", "Ga 2.60 -0.12 -0.31", "N -1.87 1.66 -0.90", "N 1.89 1.69 -0.90", "Ga 1.15 -1.33 2.20", "Ga -1.13 -1.35 2.20", "N 0.01 2.37 1.66", "N -2.48 -0.11 1.64", "N 2.48 -0.09 1.64", "Ga -1.91 1.66 2.29", "Ga 1.93 1.68 2.29", "Ga 1.44 -1.48 -2.76", "Ga -1.42 -1.51 -2.76", "Ga 1.45 -3.15 -0.27", "Ga -1.44 -3.18 -0.27"]}, "in_the_perfect_crystal": {"nearest_atoms": "6 N + 6 Ga at 2.13–2.57 Å", "host_atoms_that_moved_over_0.3_bonds": 0, "Lowdin_charge_e": 0.87, "moment_added_to_the_cell_muB": 0.0, "charge_correction_eV": 0.06, "atoms": ["Na 0.00 0.00 0.00", "N 0.00 1.87 1.02", "N 1.62 -0.94 1.02", "N -1.62 -0.94 1.02", "Ga 1.76 -1.02 -1.03", "Ga 0.00 2.03 -1.03", "Ga -1.76 -1.02 -1.03", "N 1.58 0.91 -1.55", "N -1.58 0.91 -1.55", "N 0.00 -1.82 -1.55", "Ga -1.66 0.96 1.72", "Ga 1.66 0.96 1.72", "Ga 0.00 -1.91 1.72"]}}, "run_times": ["r²SCAN relaxation of the host alone in the dipole's cell, with a search for lower electronic states, in our DFT code (680 atoms): 716 s on 32 vCPUs (AMD EPYC).", "a search of a defect's sites and shapes, with the learned potential PET-MAD, 2 runs (672 to 680 atoms): 266 to 473 s each on 16 vCPUs (AMD EPYC, Intel Xeon).", "r²SCAN relaxation of the defect in the dipole's cell, with a search for lower electronic states, in our DFT code, 11 runs (681 atoms): 40 to 300 s each on one H100.", "relaxations with a learned potential, and not DFT, 13 runs (673 to 681 atoms): 7 to 35 s each on one shared H100.", "r²SCAN relaxation of the host after the guest has left, in the dipole's cell, with a search for lower electronic states, in our DFT code, 3 runs (680 atoms): 57 to 72 s each on one H100.", "HSE06 single point of the defect in the dipole's cell, with a search for lower electronic states, in our DFT code, 3 runs (681 atoms): 85 to 88 s each on one H100.", "HSE06 single point of the host alone in the dipole's cell, with a search for lower electronic states, in our DFT code (680 atoms): 82 s on one H200.", "r²SCAN relaxation of carriers that the clean core traps, in the dipole's cell, with a search for lower electronic states, in our DFT code, 8 runs (680 atoms): 849 to 7,930 s each on 32 vCPUs (AMD EPYC, Intel Xeon).", "HSE06 single point of carriers that the clean core traps, in the dipole's cell, with a search for lower electronic states, in our DFT code (680 atoms): 81 s on one H200.", "HSE06 single point of carriers that the clean core traps, in the dipole's cell, with a search for lower electronic states, in our DFT code, which lacked memory, which ended unfinished, 2 runs: 1,115 to 1,373 s each on 60 vCPUs (Intel Xeon).", "HSE06 single point of carriers that the clean core traps, in the dipole's cell, with a search for lower electronic states, in our DFT code (680 atoms): 106 s on one H100.", "HSE06 single point of carriers that the clean core traps, in the dipole's cell, with a search for lower electronic states, in our DFT code (680 atoms): 3,462 s on 32 vCPUs (Intel Xeon).", "dielectric-dependent r²SCAN hybrid single point of the defect in the dipole's cell, with a search for lower electronic states, in our DFT code (681 atoms): 115 s on one H100.", "dielectric-dependent r²SCAN hybrid single point of the host alone in the dipole's cell, with a search for lower electronic states, in our DFT code (680 atoms): 101 s on one H200.", "r²SCAN relaxation of the host alone in the perfect supercell, with a search for lower electronic states, in our DFT code (672 atoms): 531 s on 32 vCPUs (AMD EPYC).", "r²SCAN relaxation of the defect in the perfect supercell, with a search for lower electronic states, in our DFT code, 2 runs (673 atoms): 45 to 49 s each on one H100.", "HSE06 single point of the defect in the perfect supercell, with a search for lower electronic states, in our DFT code (673 atoms): 85 s on one H100.", "HSE06 single point of the host alone in the perfect supercell, with a search for lower electronic states, in our DFT code (672 atoms): 81 s on one H100.", "dielectric-dependent r²SCAN hybrid single point of the defect in the perfect supercell, with a search for lower electronic states, in our DFT code (673 atoms): 107 s on one H100.", "dielectric-dependent r²SCAN hybrid single point of the host alone in the perfect supercell, with a search for lower electronic states, in our DFT code (672 atoms): 99 s on one H200."]}